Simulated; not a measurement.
{"formula": "Hf(SeO3)2", "space_group": "R3", "property": "lattice thermal conductivity", "of": {"temperature_K": 600}, "method": {"name": "the phonons' Boltzmann equation with three-phonon, four-phonon and isotope scattering, and wave-like tunnelling between branches, on forces from r²SCAN+rVV10", "program": "The DFT code, phono3py 4.13 and FourPhonon 1.3, with our own scripts for the force constants", "known_error": "In our tests near 300 K, some in PBEsol, crystals that were too anharmonic for this method or had imaginary modes came out at 0.3 to 4 times the measured value."}, "notes": ["The crystal is taken as perfectly ordered, and any mixing of its elements on one kind of site, as in a solid solution, would usually lower the conductivity, and greatly if their masses differ widely.", "An element's sites are numbered in the order in which the structure lists them.", "Wavevectors q are in the reciprocal axes of the conventional cell.", "The values leave out spin–orbit coupling.", "The remaining notes are on the crystal's structure and ground state.", "The gap in r²SCAN+rVV10 is typically 20 to 30% too narrow, by our tests."], "caution": "Some of these results are doubtful; see the notes after them.", "structure": {"cell": {"a": 5.049, "c": 18.579}, "sites": [["Hf", "3a", 0, 0, 0], ["Se", "3a", 0, 0, 0.2266], ["Se", "3a", 0, 0, 0.4408], ["O", "9b", 0.048, 0.6998, 0.9327], ["O", "9b", 0.0491, 0.3477, 0.0679]], "relaxed_in": "r²SCAN+rVV10", "starting_structure": "a calculated one from the Alexandria database"}, "values": {"conductivity_W_per_m_K": null}, "ground_state": {"method": "r²SCAN+rVV10", "program": "dft", "energy_above_hull_meV_per_atom": 45, "magnetic_order": "none"}, "notes_on_the_results": {"notes": ["The conductivity isn't settled, since the calculation gives its phonons a mean width of 14.8% of their frequencies, which is too wide for the method, whose limit is 8%. That width may be the method's error, since the crystal has stiff bonds, with phonons up to 931 cm⁻¹, and where such bonds swing, as in a molecular ion, this method can overstate four-phonon scattering. Without four-phonon scattering, whose calculated rates are unsure once they are so high, the mean width would be 6.4%. The fitted force constants give no imaginary phonon.", "Much of the heat would pass by tunnelling between modes, which this method overestimates in a crystal of weakly bound layers, chains or molecules. The solution itself came to 1.26 W/(m K), as a mean over directions. That and the figures below may be far off, and count as no values. In our tests, crystals that were too anharmonic mostly came out at 0.4 to 0.9 times their measured conductivities, but CuI at 4 times. The force constants were fitted to the forces in 158 randomly displaced supercells, with Born charges found by perturbation theory with r²SCAN.", "By direction, the solution came to 1.55 W/(m K) in the plane of a and b, and 0.68 along c. The lowest isn't settled, since much of it is tunnelling between modes, which this method overestimates across weakly bound layers or chains.", "The heat capacity is 2.50 MJ/(m³ K). In displacements as large as classical thermal motion's, the cubic forces are 21% of the harmonic ones. The strongest bonds set that figure, which says little of a loosely held atom. Over all the modes, most of which carry little heat, the phonons' widths are on average 14.8% of their frequencies, and would be 6.4% without four-phonon scattering. Four-phonon collisions make 29% of the scattering of those that carry the heat.", "Half of the heat is carried by phonons below 47 cm⁻¹, and nine tenths below 313, in a spectrum that reaches 931 and whose widest gap runs from 449 to 692. Half is carried by free paths of over 7.9 nm, in modes that hold 0.73% of the heat capacity. Half is carried by phonons that are faster than 2.3 km/s, and half by those that live longer than 3.5 ps. These medians follow whichever modes still carry the heat, so more scattering can raise them.", "By frequency, in steps of 100 cm⁻¹ from zero, the shares of the heat are 84, 4, 2, 3, 1, 0, 0 and 3%, with 3% above 800. By branch, counted from the lowest at each wavevector, the first 6 carry 5, 33, 46, 0, 0 and 0%, and the other 21 together 15%.", "These are the 8 modes with the largest shares of the heat on this mesh of 1,089 wavevectors, each with its number of equivalent wavevectors, its frequency, speed and lifetime, and their joint share: branch 3 at q = (1/11, 0, 0), ×6, 28 cm⁻¹, 4.0 km/s, 14 ps, 8.6%; branch 2 at q = (1/11, 0, 0), ×6, 17 cm⁻¹, 2.3 km/s, 30 ps, 6.5%; branch 3 at q = (0, 1/11, 1/3), ×6, 29 cm⁻¹, 3.5 km/s, 8.1 ps, 3.2%; branch 3 at q = (1/11, 0, 1/3), ×6, 31 cm⁻¹, 3.6 km/s, 7.5 ps, 3.1%; branch 3 at q = (0, 0, 1/3), ×2, 15 cm⁻¹, 2.4 km/s, 40 ps, 2.8%; branch 3 at q = (1/11, 1/11, 0), ×6, 47 cm⁻¹, 3.6 km/s, 6.2 ps, 2.4%; branch 3 at q = (2/11, −1/11, 1/3), ×6, 48 cm⁻¹, 3.4 km/s, 5.3 ps, 1.6%; branch 2 at q = (1/11, 0, 1/3), ×6, 18 cm⁻¹, 2.0 km/s, 12 ps, 1.6%. The modes nearest Γ also stand for the longer waves that the mesh misses, so their shares, and those of the lowest frequencies, depend on the mesh. The four-phonon rates are sampled at random, so the lifetime and share of a mode that is scattered mostly that way can be far off.", "It would be 37% higher without four-phonon scattering, the same with one isotope of each element, and the same by relaxation times. Tunnelling between modes gives 37% of it, or 0.47 W/(m K), which is left out of the shares of the heat above. Our own correction for the longest sound waves, which phono3py's mesh samples poorly, gives 8% of the conductivity. In grains of 100 nm, whose walls scatter every phonon, it is 1.14 W/(m K), or 90% as much. That includes 0.47 W/(m K) of tunnelling, which was calculated again with the walls' scattering added to the modes' widths. Of the heat in those grains, tunnelling aside, half is carried below 50 cm⁻¹ and nine tenths below 359, and the lowest three branches carry 82%. Tunnelling isn't calculated again for the mean values without four-phonon scattering and with one isotope of each element, but is held at 0.47 W/(m K).", "By the fitted force constants, the lowest optical mode at Γ is 93 cm⁻¹, with 81% of its kinetic energy on O (49% on O1 and 31% on O2) and 17% on Se (10% on Se1); and the lowest mode of the waves that double the cell, at q = (1/2, 0, 1/2), is 25 cm⁻¹, with 39% of its kinetic energy on Se (20% on Se1 and 19% on Se2), 38% on Hf and 23% on O (11% on O1 and 11% on O2). Under 40 cm⁻¹ the fit can be off by tens of cm⁻¹, and can hide a weak instability. A mode can be low because its atoms are heavy, so these shares needn't show which atom is held most loosely.", "At 600 K its phonons are strongly damped. Heat then also shifts their frequencies, which is left out, and can change the value by a third or more. The widths and the four-phonon share may be too high, and the conductivity too low, since the crystal has stiff bonds, with phonons up to 931 cm⁻¹, and where such bonds swing, as in a molecular ion, this method can overstate four-phonon scattering.", "Its harmonic spectrum, by frozen waves, leaves it unsettled whether any mode is imaginary.", "The remaining notes are on the crystal's structure and ground state.", "The crystal lies 45 meV per atom above another structure of this formula, one built by analogy with a form of TiSe₂O₆, in space group P2_1/c."]}, "run_times": {"this_property": ["Drawing of randomly displaced supercells: 2 s on 4 vCPUs (AMD EPYC).", "r²SCAN+rVV10 single point, 114 runs: from 12 s (27 atoms, 6 k-points) to 32 s (36 atoms, 2×2×2 k-mesh) on 4 vCPUs (Intel Xeon), summing to 40 min.", "r²SCAN+rVV10 single point, 48 runs (45 atoms): from 6 s to 19 s (both of those: 2×2×2 k-mesh) on 16 vCPUs, summing to 8.8 min.", "r²SCAN DFPT permittivity and Born charges with their ground state (9 atoms, 81 k-points, further k-points of its own for the field's response): 11 s on 16 vCPUs (Intel Xeon).", "phono3py and FourPhonon, phonon Boltzmann transport with three-phonon scattering and randomly sampled four-phonon processes, after a fit of force constants to given forces (9 atoms, 1,089 three-phonon q-points): 4.8 min on 16 vCPUs (Intel Xeon).", "Together these used 6.3 vCPU-hours."]}}